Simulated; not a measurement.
{"material": "A free film of α-PbO₂-type (Pbcn) SnO2 with (100) faces, 10 layers of cations thick, at its crystal's own lattice, bare", "series": ["A free film of a compound in the phase α-PbO₂-type (Pbcn) with (100) faces, 10 layers of cations thick, at its crystal's own lattice, bare. What changes is the compound.", "A free film of α-PbO₂-type (Pbcn) SnO2 with (100) faces, at its crystal's own lattice, bare. What changes is the thickness."], "method": "Plane-wave PAW DFT in VASP 6.6.1, with static nuclei and a 600 eV cutoff, on a neutral periodic film of Sn20O40 with 14 Å of vacuum and a dipole correction. It was cut from the crystal's r²SCAN+rVV10 structure (indexed on a cell of 4.724, 5.730 and 5.230 Å at 90.0°, 90.0° and 90.0°), with a face of 5.230 × 5.730 Å at 90.0°. Energies are on a 2×3 k-mesh that is shifted off Γ. Levels are on a 4×4 one with Γ, which can miss a band's edge, and so are HSE06's energies, as differences from r²SCAN+rVV10's. One-shot HSE06 is HSE06's energy and levels on r²SCAN+rVV10's orbitals, without self-consistency. There is no vibrational energy, substrate or electrode. The learned potential PET-MAD, with an electrostatic term of ours, relaxed 188 arrangements of a face on 1 cut between the layers of cations, with the inside held, and then 10 whole films. With its steps, r²SCAN+rVV10 relaxed 1 structure. No larger cell was searched, and no other phase unless the film fell into it. Every atom was free, with no symmetry. The other functionals' values are single points on that structure and on its crystal's. By our own marks, a film keeps its phase if at most a twentieth of its middle layers' bonds break, as few are new, and as vectors they lie within 0.35 Å of the crystal's on average. A bond that moves by over 1.2 Å counts as broken.", "known_errors": ["r²SCAN+rVV10's bare surface energies, as means over Wulff shapes, against 17 measured on oxides, nearly all by calorimetry on powders: 28% off on average (our mark is 25%), and 7 are too large in size; the changes between them are 79% off (mark 50%), and 37 of 49 go the right way. This missed our marks. The measurements disagree too: monoclinic ZrO2 has 3.45 J/m² by its heat of solution (Radha et al., 2009), and 1.93 by that of adsorbing water (Drazin and Castro, 2015).", "r²SCAN+rVV10's shifts of the outer atoms, against 18 from diffraction on TiO2, Al2O3, MgO and ZnO: 64% off on average (our mark is 40%), and 12 are too large in size; 16 of 18 have the right sign. This missed our marks.", "The crystals' ionisation energies in HSE06, one-shot or self-consistent, against 9 from photoemission on oxides and GaN: 7% off on average (our mark is 10%), and 3 are too large in size; the changes between them are 71% off (mark 50%), and 24 of 27 go the right way. This missed our marks.", "A search with twice the effort, from another seed, found a lower form, by over 0.02 J/m², in 0 of 40 bare films that keep their phase. The largest gain was 0.00 J/m², or 0% of their mean surface energy.", "The records give the forms so found, but a film with no such start may have missed as much.", "In PBEsol, Quantum ESPRESSO's energies for each area differ from VASP's by 1.1% on average, in 82 of our bare films.", "On average over the 16 of our bare SnO2 films that had both, one-shot HSE06 differs from self-consistent HSE06 by 1.1% in the energy for each area, +0.05 eV (+0.6%) in the ionisation energy and +0.01 eV (+0.5%) in the gap."], "thickness_at_the_crystal's_density_nm": 2.36, "r²SCAN+rVV10_phase": "Of the 60 bonds that its middle has as cut, it has broken 0, and it has made 0 new. As vectors they lie 0.00 Å from the crystal's. The coordination there is 6.0. So it keeps its phase.", "energies": {"about": "The film's energy over that of its crystal, for the area of its two faces, so it's their mean.", "surface_energy_J_per_m2": {"r²SCAN+rVV10": 2.148, "r²SCAN": 1.914, "PBEsol": 1.716, "LDA": 1.945, "one-shot HSE06": 1.798, "spread_as_percent_of_the_main_value": 20}, "the_compound's_usual_phase": "rutile (P4₂/mnm)", "the_film's_energy_over_that_phase's_crystal_meV_per_cation": {"r²SCAN+rVV10": 443.0, "r²SCAN": 408.4, "PBEsol": 363.3, "LDA": 400.7, "one-shot HSE06": 395.9}, "its_own_crystal's_part_of_that_meV_per_cation": {"r²SCAN+rVV10": 41.3, "r²SCAN": 50.4, "PBEsol": 42.4, "LDA": 36.8, "one-shot HSE06": 59.5}}, "r²SCAN+rVV10_stress": {"about": "The film's stress beyond its crystal's, as the mean of its two faces. It's positive where a face would shrink, and x is along the cell's first axis.", "surface_stress_N_per_m": {"xx": -2.39, "yy": -0.91, "xy": 0.0}}, "levels_eV": {"the_top's_vacuum_over_the_bottom's": {"r²SCAN+rVV10": 0.0, "r²SCAN": 0.0, "PBEsol": 0.0, "LDA": 0.0}, "about_the_edges": "Against the vacuum beside each face. The film's own edges are its last filled and first empty levels, wherever in the film they lie. The crystal's edges are those of the bulk, placed by the mean potential at the middle layers' cations, so they leave out surface states and confinement.", "the_film's_own_edges": {"r²SCAN+rVV10": {"top": {"ionisation_energy": 8.29, "electron_affinity": 6.7}, "bottom": {"ionisation_energy": 8.29, "electron_affinity": 6.7}, "gap": 1.6}, "one-shot HSE06": {"top": {"ionisation_energy": 9.13, "electron_affinity": 6.49}, "bottom": {"ionisation_energy": 9.13, "electron_affinity": 6.49}, "gap": 2.64}}, "the_crystal's_edges": {"r²SCAN+rVV10": {"top": {"ionisation_energy": 8.89, "electron_affinity": 6.79}, "bottom": {"ionisation_energy": 8.89, "electron_affinity": 6.79}, "gap": 2.1}, "one-shot HSE06": {"top": {"ionisation_energy": 9.74, "electron_affinity": 6.57}, "bottom": {"ionisation_energy": 9.74, "electron_affinity": 6.57}, "gap": 3.17}}}, "r²SCAN+rVV10_structure": {"about": "Coordinations are Hoppe's effective ones, with their weighted bond lengths. An anion's charge is Bader's, with its hydrogens'. A face's anions are those down to 1.2 Å under its outer layer of cations.", "space_group_within_0.05_A": "Pca2_1", "its_cut_leaves_two_like_faces": true, "the_crystal": {"coordination": 6.0, "bond_A": 2.063, "bader_charge_e": 2.59, "anions": ["8 O on 3 cations at 2.07 Å, -1.30 e"]}, "layers_of_cations_from_the_top": {"coordination": [4.9, 5.9, 6.0, 6.0, 6.0, 6.0, 6.0, 6.0, 5.9, 4.9], "bond_A": [2.023, 2.06, 2.065, 2.065, 2.065, 2.065, 2.065, 2.065, 2.06, 2.023], "bader_charge_e": [2.44, 2.59, 2.59, 2.59, 2.59, 2.59, 2.59, 2.59, 2.59, 2.44]}, "spacings_between_them_A": [2.342, 2.36, 2.367, 2.367, 2.368, 2.367, 2.367, 2.36, 2.342], "their_changes_from_the_crystal's_percent": [-0.9, -0.1, 0.2, 0.2, 0.2, 0.2, 0.2, -0.1, -0.9], "each_face's_anions_and_any_foreign_ones_inside": {"top": ["2 O on 2 cations at 1.98 Å, -1.15 e", "2 O on 3 cations at 2.04 Å, -1.30 e"], "bottom": ["2 O on 2 cations at 1.98 Å, -1.15 e", "2 O on 3 cations at 2.04 Å, -1.30 e"]}, "cell_A": [[5.23, 0.0, 0.0], [0.0, 5.73, 0.0], [0.0, 0.0, 37.4]], "fractional_positions": {"O": "0.5770 0.3984 0.8132; 0.0771 0.6021 0.8132; 0.9378 0.3790 0.7534; 0.4378 0.6214 0.7533; 0.4190 0.1102 0.7518; 0.9190 0.8902 0.7518; 0.0752 0.1051 0.6918; 0.5751 0.8954 0.6918; 0.0771 0.6091 0.6874; 0.5771 0.3913 0.6874; 0.4200 0.6072 0.6291; 0.9200 0.3931 0.6291; 0.9188 0.8927 0.6240; 0.4188 0.1077 0.6240; 0.5760 0.8935 0.5658; 0.0760 0.1067 0.5658; 0.5764 0.3935 0.5608; 0.0764 0.6068 0.5608; 0.9194 0.3935 0.5025; 0.4194 0.6068 0.5025; 0.9194 0.8934 0.4975; 0.4194 0.1067 0.4975; 0.0764 0.1067 0.4392; 0.5764 0.8935 0.4392; 0.0760 0.6067 0.4343; 0.5760 0.3934 0.4343; 0.4188 0.6075 0.3760; 0.9188 0.3925 0.3760; 0.9200 0.8930 0.3709; 0.4199 0.1071 0.3709; 0.5770 0.8911 0.3126; 0.0770 0.1089 0.3126; 0.0750 0.6048 0.3082; 0.5750 0.3951 0.3082; 0.4189 0.6100 0.2482; 0.9189 0.3900 0.2482; 0.9376 0.8788 0.2467; 0.4376 0.1212 0.2466; 0.5769 0.8980 0.1868; 0.0769 0.1018 0.1868", "Sn": "0.2681 0.3679 0.7839; 0.7681 0.6326 0.7839; 0.2464 0.8418 0.7213; 0.7464 0.1586 0.7213; 0.7486 0.6649 0.6582; 0.2486 0.3354 0.6582; 0.7478 0.1659 0.5949; 0.2478 0.8344 0.5949; 0.7479 0.6662 0.5317; 0.2479 0.3340 0.5317; 0.7479 0.1662 0.4684; 0.2479 0.8340 0.4683; 0.7477 0.6658 0.4051; 0.2477 0.3343 0.4051; 0.7485 0.1648 0.3418; 0.2485 0.8352 0.3418; 0.7462 0.6584 0.2787; 0.2462 0.3416 0.2787; 0.2679 0.8676 0.2161; 0.7679 0.1323 0.2161"}}, "run_times": ["a crystal's r²SCAN+rVV10 relaxation in VASP, with steps from PET-MAD, 2 runs (6 to 12 atoms): 398 to 861 s each on 16 vCPUs (AMD EPYC).", "a search of the faces with the learned potential PET-MAD, 2 runs (60 atoms): 92 to 159 s each on 16 vCPUs (AMD EPYC).", "a film's r²SCAN+rVV10 relaxation in VASP, with steps from PET-MAD (60 atoms): 2,343 s on 32 vCPUs (AMD EPYC).", "a film's single points in VASP, in r²SCAN+rVV10, r²SCAN, PBEsol and the LDA, with Bader's charges by critic2 (60 atoms): 2,265 s on 32 vCPUs (Intel Xeon).", "a film's one-shot HSE06 single point in VASP, after one in r²SCAN+rVV10 (60 atoms): 4,175 s on 32 vCPUs (AMD EPYC).", "a crystal's single points in VASP, in r²SCAN+rVV10, r²SCAN, PBEsol and the LDA, with Bader's charges by critic2, 3 runs (6 to 12 atoms): 265 to 864 s each on 16 vCPUs (Intel Xeon).", "a crystal's one-shot HSE06 single point in VASP, after one in r²SCAN+rVV10, 3 runs (6 to 12 atoms): 343 to 793 s each on 16 vCPUs (AMD EPYC)."]}